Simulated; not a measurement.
{"formula": "BaAu2AsSe4", "space_group": "I222", "property": "relaxed structure and formation energy", "method": {"name": "r²SCAN+rVV10", "program": "our DFT code"}, "notes": ["A learned potential took the relaxation's first steps, and DFT finished it. No distortion of lower symmetry was looked for, except any that an order of spins or orbitals brings, so the crystal may be unstable against one.", "The values with spin–orbit coupling rest on a further run, with no atom moved. All the others leave it out. In our tests on six compounds, our DFT code and VASP differed by 0.01 eV per atom on average in the coupling's effect on the formation energy.", "The hull is built from a list of measured and predicted phases of these elements, in the same method. Most of those were relaxed by a learned potential and then loosely by DFT, which in a few left the potential's cell as it was.", "In our tests the cohesive energies of 22 transition metals missed by 0.4 eV per atom on average, and a compound carries its elements' errors in proportion.", "The states at the Fermi level are averaged over about 0.1 eV.", "The formation energy is relative to bcc Ba, fcc Au, grey As and trigonal Se.", "Our list of phases has no other structure of this formula, so none was compared."], "values": {"formation_energy_eV_per_atom": -0.6, "energy_above_hull_meV_per_atom": 120, "cohesive_energy_eV_per_atom": 3.57, "band_gap_eV": 0.0, "states_at_fermi_level_per_eV_per_atom": 0.43, "unenhanced_sommerfeld_coefficient_mJ_per_K2_per_mol_of_atoms": 1.0, "density_g_per_cm3": 6.94, "volume_Å3_per_atom": 27.57, "magnetic_order": "none", "formation_energy_with_spin_orbit_eV_per_atom": -0.59, "band_gap_with_spin_orbit_eV": 0.0, "states_at_fermi_level_with_spin_orbit_per_eV_per_atom": 0.43, "dimensions_of_bonding": 3, "is_polar": false, "nearest_neighbours_Å": {"Au–Se": 2.45, "As–Se": 2.49, "Ba–Se": 3.38}, "neighbours": {"Ba": "8 Se (4 at 3.38 and 4 at 3.50 Å)", "Au": "4 Se (2 at 2.45 and 2 at 3.10 Å, the nearest two 180° apart) and 1 Au at 2.95 Å [AuSe₄, with angles of 82, 98, 133 and 180°]", "As": "4 Se at 2.49 Å [AsSe₄ tetrahedron, angles 107 to 115°]", "Se": "2 Au at 2.45 and 3.10 Å, 1 As at 2.49 Å and 2 Ba at 3.38 and 3.50 Å"}, "lowest_mixture_of_other_formulas": [{"formula": "Ba2As2Se5", "space_group": "P2_1", "share_of_atoms": 0.562, "formation_energy_eV_per_atom": -1.222, "structure_is_from": "the Materials Project"}, {"formula": "AuSe", "space_group": "C2/m", "share_of_atoms": 0.375, "formation_energy_eV_per_atom": -0.088, "structure_is_from": "the Materials Project"}, {"formula": "Au", "share_of_atoms": 0.062}], "energy_above_that_mixture_meV_per_atom": 120}, "structure": {"cell": {"a": 6.583, "b": 7.983, "c": 8.393}, "sites": [["Ba", "2a", 0, 0, 0], ["Au", "4j", 0, 0.5, 0.1759], ["As", "2c", 0, 0, 0.5], ["Se", "8k", 0.2035, 0.1861, 0.3241]], "relaxed_in": "r²SCAN+rVV10", "before_relaxation": {"source": "a calculated one from the Alexandria database", "space_group": "I222", "cell": {"a": 6.693, "b": 8.123, "c": 8.594}, "sites": [["Ba", "2a", 0, 0, 0], ["Au", "4j", 0, 0.5, 0.1768], ["As", "2c", 0, 0, 0.5], ["Se", "8k", 0.2033, 0.1829, 0.3236]]}}, "notes_on_the_results": {"notes": ["Through its 8 Se, Ba shares edges with 8 Au and 2 As, and corners with 8 Ba and 4 As. Through its 4 Se, Au shares edges with 4 Ba, and corners with 4 Au (Au–Se–Au 146°) and 4 As. Through its 4 Se, As shares edges with 2 Ba, and corners with 4 Ba and 8 Au.", "No lower state came from starting with parallel spins."], "on_the_method": {"known_error": "On compounds with a large volume per atom in our tests, it missed measured formation enthalpies by 0.06 eV per atom and volumes by 1.7% on average. Its competing phases and elements may have used any of our builds. Put on one zero, their energies agreed within 0.13 meV per atom in nine of ten, but about one magnetic run in fifty ended in another state."}}, "run_times": {"relaxation_and_ground_state": ["The learned potential PET-MAD, first guess at the structure, which DFT may not use (8 atoms): 15 s on 4 vCPUs (AMD EPYC).", "Our DFT code, r²SCAN+rVV10 single point, 3 runs (8 atoms): from 12 s (45 k-points, spin-polarised) to 27 s (384 k-points) on 4 vCPUs (AMD EPYC), summing to 53 s.", "Our DFT code, r²SCAN+rVV10 single point, 2 runs (8 atoms, 192 k-points, spin-polarised, light settings): 11 to 13 s each on 16 vCPUs (AMD EPYC).", "Our DFT code, r²SCAN+rVV10 relaxation (8 atoms, 192 k-points, 7 steps): 16 s on 16 vCPUs (AMD EPYC).", "Our DFT code, r²SCAN+rVV10 single point with band energies (8 atoms, 6×6×6 k-mesh, bands at 176 k-points): 14 s on 16 vCPUs (AMD EPYC).", "Our DFT code, r²SCAN+rVV10 single point with density of states (8 atoms, 5×5×5 k-mesh, 10×10×10 k-mesh for the density of states): 11 s on 16 vCPUs (AMD EPYC).", "Our DFT code, r²SCAN+rVV10+SOC single point with density of states (8 atoms, 5×5×5 k-mesh, 10×10×10 k-mesh for the density of states): 43 s on 16 vCPUs (AMD EPYC).", "Together these used 33 vCPU-minutes."]}}